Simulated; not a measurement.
{"formula": "Ca2MnN2", "space_group": "C2/m", "property": "band gap and magnetic moments under pressure", "method": {"name": "r²SCAN, from cells of slightly less and more volume with the shape and atoms relaxed, at 0 K", "program": "dft", "known_error": "In our tests of r²SCAN on nine mostly stiff crystals without moments, the gap's dE/d ln V was on average 1.0 eV from the measured one and its dE/dP 7 meV per GPa, though a soft crystal's error per GPa can be many times that, and those tests say nothing of a magnet's slopes."}, "notes": ["The remaining notes are on the crystal's structure and ground state.", "r²SCAN can choose the wrong magnetic order, or give one to a crystal that really has none."], "caution": "The crystal's structure or ground state is in some doubt; see the notes after the results.", "structure": {"cell": {"a": 10.866, "b": 4.992, "c": 6.555, "beta": 118.79}, "sites": [["Ca", "4i", 0.0263, 0, 0.2628], ["Ca", "4i", 0.3229, 0, 0.8875], ["Mn", "4i", 0.3697, 0, 0.3725], ["N", "4i", 0.1918, 0, 0.1323], ["N", "4i", 0.4871, 0, 0.7049]], "relaxed_in": "r²SCAN", "starting_structure": "a calculated one from the Materials Project"}, "values": {"gap_slope_with_pressure_meV_per_GPa": 30.8, "gap_slope_with_log_volume_eV": -2.59, "least_direct_gap_slope_with_log_volume_eV": -2.59, "log_moment_slope_with_log_volume": 0.97, "hydrostatic_bulk_modulus_GPa": 84.1}, "ground_state": {"method": "r²SCAN", "program": "dft", "energy_above_hull_meV_per_atom": 25, "band_gap_eV": 0.47, "magnetic_order": "antiferromagnetic"}, "notes_on_the_results": {"notes": ["With 2% less and more volume (steps of 0.02 in ln V), and the shape and atoms relaxed, in the same magnetic order, the pressure changes by +1.76 and −1.61 GPa, which is a bulk modulus of 84.1 GPa. Each 1% of volume changes a by 0.36%, b by 0.28% and c by 0.43%, and the angles too.", "The r²SCAN gap changes by +52 meV when squeezed and by −51 meV when stretched, so dE/d ln V is −2.59 eV and dE/dP is 30.8 meV per GPa.", "The least direct gap changes by +52 meV when squeezed and by −51 meV when stretched, so its dE/d ln V is −2.59 eV and its dE/dP is 30.8 meV per GPa.", "The integral of the spin density's size, which is 0.60 μB per atom, changes by −1.94% when squeezed and by +1.93% when stretched, so d ln m/d ln V is 0.97.", "The remaining notes are on the crystal's structure and ground state.", "Without a U, the gap in r²SCAN of a compound with moments on an open d shell can be several times too narrow."]}, "run_times": {"this_property": ["r²SCAN relaxation in a fixed cell, 7 runs (20 atoms, 120 k-points, spin-polarised): from 22 s (2 steps) to 36 s (5 steps) on 16 vCPUs (AMD EPYC), summing to 3.5 min.", "r²SCAN single point with band energies, 3 runs (20 atoms, 120 k-points, bands at 59 k-points, spin-polarised): 17 to 32 s each on 16 vCPUs (AMD EPYC), summing to 80 s.", "Together these used 77 vCPU-minutes."]}}